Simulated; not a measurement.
{"title": "Selective deposition: binding and first reactions of RuCp₂ [bis(cyclopentadienyl)ruthenium] on α-cristobalite SiO₂(101) with 4.9 single silanols per nm²", "notation": "A star marks what is bound to the surface. Cp is cyclopentadienyl.", "series": [{"series": "Selective deposition: RuCp₂ [bis(cyclopentadienyl)ruthenium] on each surface", "what_changes": "the surface"}, {"series": "Selective deposition: each precursor on α-cristobalite SiO₂(101) with 4.9 single silanols per nm²", "what_changes": "the precursor"}], "method": {"slab": "The slab was cut from the bulk crystal, with two sheets of tetrahedra. Its lowest layers are held at the bulk's places, and their cut bonds are capped with H. Its top was annealed with the learned potential PET-MAD-S 1.6, and r²SCAN+rVV10 then chose among several forms. For this record DFT relaxed all but the 40 held atoms of the slab's 112 (Si₃₂H₁₆O₆₄), in a periodic cell of 12.86 by 12.86 Å at 99° (1.63 nm²) that is 30 Å high.", "dft": "Plane-wave PAW DFT, with a cutoff of 540 eV (around which the plane waves fade out), the Γ point alone, Gaussian smearing of 0.01 eV and a dipole correction. Each gas is one molecule in a box, at the same cutoff. Structures were converged on r²SCAN+rVV10's own forces, to 0.03 eV/Å unless a doubt says otherwise, by our optimiser, in which a learned potential only chooses the next point. Each energy is then a single point with a search for lower electronic states, magnetic ones included. The values in HSE06-D3(BJ), optB88-vdW, rev-vdW-DF2 and ωB97M-V are such single points on r²SCAN+rVV10's structures, and not those methods' own minima or saddles.", "search_for_poses": "Poses of the whole molecule were proposed by the learned potential PET-MAD-S 1.6.0 and another learned potential, from 240 starts and by brief heating. DFT relaxed 7 of the lowest. The bound state is the lowest that stayed whole, of those and of the reactions' own starts, and a lower one may exist.", "search_for_reactions": "The sorts of reaction were chosen by rule, from the molecule's groups and the face's sites. Each was searched with the potential PET-MAD (PET-MAD-S 1.6, learned from r²SCAN without spin), with D3(BJ) added, from many docked starts at a few sites of each kind and from the lowest poses, by climbing from half-made bonds and by driving them. A second search with a learned potential proposed further paths. DFT followed the likeliest paths of the likeliest sorts, going by their tops and by how firmly their products are held. A product is its own path's, and a lower one may lie at another site. A saddle has a negative curvature in DFT, and was followed down on both sides. No barrier was searched for between the gas, the bound state and a path's own start. A lower path, or another reaction altogether, may exist.", "warnings": "The optimiser's points go through the program's interface for dynamics, which can warn of a trajectory's energy whenever the search jumps to an unrelated structure. A real change of electronic state at a given structure shows against its single point, and is then listed as a doubt.", "states": "All of these are r²SCAN+rVV10's, unless a key names another method. An atom's number is its place in the cell, and a bonded neighbour is any atom within about 1.3 times the sum of the covalent radii, which at a saddle can be a mere contact. Energies count from the surface before the step, with any arriving gas far away. An imaginary wavenumber is from DFT's curvature along a direction that the optimiser's model gave, so its size is a lower limit. A slab's gap and edges are those of the whole thin slab at its k-points, surface states and underside included, so they aren't the material's own. Where a molecule has no bound empty level, its LUMO is a state of its box. The dipole is the whole cell's, and is positive where its positive end is on top. Lists of vibrations hold the other atoms still, and so can give a smaller imaginary one. Positions are those of the molecule and the atoms that hold it, with the vacuum along +z."}, "known_errors": ["This method's transition states missed our check against measurements: r²SCAN+rVV10 put 18 of 19, mostly of small molecules on silicon and metals, lower against the gas than experiments do, and was off by 0.38 eV on average (76% of their mean size, or 3.7 decades in a rate at 250 °C), and rev-vdW-DF2 by 0.30 eV (59%). A second check judged r²SCAN+rVV10's mean errors by pass marks that we fixed beforehand. Its measurements are mostly of small molecules, and its desorptions mostly of weakly bound ones, near 200 K. The 55 free-energy barriers to desorption from metals were 22% off, mostly too high, which passes, but is no better than guessing one value for all (rev-vdW-DF2 was 30% off, mostly too low, and misses). Without Au and Ag r²SCAN+rVV10's error is 32%, which would miss. The 31 on bare oxides and graphite were 18% off, which passes (rev-vdW-DF2 was 29% off, and misses). The 20 prefactors of desorption were 1.5 decades off, mostly too high, which only just passes, but is no better than guessing one value for all. The 16 free-energy barriers to a first reaction on metals were 26% off, mostly too low, which misses (rev-vdW-DF2 was 26% off, mostly too low, and misses). The 14 free-energy barriers to a layer's decomposition on metals were 51% off, mostly too high, which misses, and is no better than guessing one value for all (rev-vdW-DF2 was 50% off, and misses). The worst was four times too high, in a perfect layer that left its fragments no free site, and 3 more layers gave no value. The 10 chances that a precursor reacts at a collision were 4.2 decades off, too high in 8, which misses, and is no better than guessing one value for all (rev-vdW-DF2 was 4.0 decades off, too high in 8, and misses). About half of those references are our estimates from the dose that saturates a face, whereas the calculation is for its best site. The 12 chances that H₂ or CH₄ reacts at a collision with a metal were 1.6 decades off, too high in 12, which passes (rev-vdW-DF2 was 1.0 decades off, too high in 10, and passes). The 43 full layers' densities were 27% off, which misses. On metals the outcome was right for 42 of 43 molecules that react on heating, and 18 of 27 that leave whole, which misses. Another 5 of its slowest cases hadn't ended. No rate was checked for a precursor of Mo, Ru or Hf, on a native oxide, or for any precursor on a layer.", "In r²SCAN+rVV10, 39 bound states moved by 0.02 eV on average (1% of the binding), and by 0.2 eV at most. The tops of 34 fastest reactions moved by 0.11 eV (11% of the barrier): four were lower by 0.1 to 0.5 eV, and three were higher, the worst by 0.8 and 1.2 eV. Once a slower reaction's top fell by 0.5 eV, which made it the fastest. Both searches share their potentials and their rules for sites, so they can miss the same path.", "Outside the rates, energies are electronic ones, extrapolated to no smearing, with no zero-point, thermal or entropy terms and no spin–orbit coupling. They hold for this slab and coverage, and the slab's size wasn't varied for this case.", "The face is one ideal slab, without steps, defects or impurities other than any that its description names, and it carries one such molecule in each cell.", "These are calculated steps on ideal slabs, and no forecast of whether or where a film grows, even where the methods agree. A rule that we built on such steps called 22 of 50 published cases of selective deposition rightly (44%), where always saying “no selectivity” gets 25."], "binding": {"value": {"quantity": "adsorption energy, which is negative where it binds. With its sign turned it's the barrier to desorption, if none lies in the way of adsorption", "eV": {"r²SCAN+rVV10": -0.84, "HSE06-D3(BJ)": -0.89, "optB88-vdW": -0.93, "rev-vdW-DF2": -0.69, "ωB97M-V": -0.87}, "agreement": "The slab's 5 methods with dispersion agree on the sign, and span 0.24 eV, or 29% of r²SCAN+rVV10's value."}, "relaxed_poses_above_the_lowest_in_r²SCAN+rVV10_eV": "0.00, 0.00, 0.00, 0.12, 0.19, 0.20, 0.20. These are the relaxations' own energies, before any search for a lower magnetic state.", "shortest_distances_Å": {"its Ru to the face's H": 2.63}, "states": {"the surface alone": {"bonded_neighbours_Å": {"H101": "O97 0.97", "H112": "O108 0.96"}, "bader_charges_e": {"H101": 0.62, "H112": 0.62}, "gap_eV": {"r²SCAN+rVV10": 6.72, "HSE06-D3(BJ)": 7.77}, "band_edges_from_the_vacuum_eV": {"r²SCAN+rVV10": {"highest_filled": -8.31, "lowest_empty": -1.59}, "HSE06-D3(BJ)": {"highest_filled": -9.17, "lowest_empty": -1.4}}, "dipole_e_Å": -0.08}, "the free molecule": {"bonded_neighbours_Å": {"Ru113": "10 C at 2.18 to 2.18", "C114": "H119 1.08, C115 1.43, C118 1.43, Ru113 2.18"}, "bader_charges_e": {"Ru113": 0.66, "C114": -0.11}, "homo_lumo_gap_eV": {"r²SCAN+rVV10": 4.29, "HSE06-D3(BJ)": 5.16}}, "the bound molecule": {"bonded_neighbours_Å": {"H101": "O97 0.98", "H112": "O108 0.96", "Ru113": "10 C at 2.17 to 2.20", "C114": "H119 1.08, C118 1.43, C115 1.43, Ru113 2.18"}, "bader_charges_e": {"H101": 0.6, "H112": 0.62, "Ru113": 0.64, "C114": -0.15, "sum over the atoms from the gas": 0.06}, "gap_eV": {"r²SCAN+rVV10": 4.11, "HSE06-D3(BJ)": 5.03}, "dipole_e_Å": 0.42}}, "vibrations": {"method": "r²SCAN+rVV10, harmonic, with imaginary wavenumbers written as negative", "moving_atoms": "C10H10Ru", "zero_point_energy_less_the_reactants_eV": 0.05, "wavenumbers_per_cm": [3249, 3244, 3237, 3235, 3228, 3225, 3218, 3217, 3210, 3208, 1439, 1436, 1432, 1431, 1382, 1379, 1367, 1363, 1277, 1276, 1121, 1118, 1079, 1072, 1072, 1064, 1022, 1018, 1013, 1009, 928, 917, 911, 901, 876, 866, 852, 850, 849, 842, 832, 825, 822, 819, 622, 619, 592, 591, 446, 441, 404, 398, 381, 336, 172, 160, 85, 71, 55, 51, 48, 30, 24]}, "positions_Å": "O97 5.04 8.15 13.80; H101 4.86 7.60 14.59; O108 -0.41 5.16 14.24; H112 0.33 5.30 14.84; Ru113 4.37 5.89 16.51; C114 2.71 5.78 15.11; C115 2.69 7.07 15.74; C116 2.51 6.87 17.14; C117 2.41 5.46 17.37; C118 2.53 4.79 16.12; H119 2.83 5.59 14.05; H120 2.74 8.02 15.24; H121 2.45 7.64 17.89; H122 2.28 4.99 18.34; H123 2.53 3.72 15.96; C124 6.35 5.83 15.60; C125 6.09 4.58 16.24; C126 5.91 4.85 17.64; C127 6.06 6.25 17.85; C128 6.34 6.86 16.59; H129 6.55 5.97 14.55; H130 6.00 3.62 15.76; H131 5.69 4.11 18.40; H132 5.99 6.76 18.80; H133 6.54 7.90 16.41"}, "reactions": [{"sort": "exchange of its C₅H₅ with the face's O–H", "equation": "O–H* + RuCp₂ → O–Ru(C₅H₅)* + CpH", "reacting_bonds": {"where_the_path's_search_began": "at an OH bonded to one Si, with that group's own hydrogen", "bonds_to_form": ["H109–C114", "Ru113–O105"], "bonds_to_break": ["O105–H109"], "bonds_free_to_break_or_stay": ["Ru113–C114", "Ru113–C115", "Ru113–C116", "Ru113–C117", "Ru113–C118"]}, "outcome": "One saddle was found on the path. The product has a lower form, which DFT relaxed from another start, and the way to it wasn't calculated.", "doubts": ["Its rate, and any one energy for its whole equation, let the by-product leave as the product takes its settled form, which has more bonds to the face. No barrier to that was searched for, so the rate is an upper limit."], "values": [{"quantity": "barrier, from the bound molecule to the highest saddle", "eV": {"r²SCAN+rVV10": 1.87, "HSE06-D3(BJ)": 2.08, "optB88-vdW": 1.66, "rev-vdW-DF2": 1.71, "ωB97M-V": 2.1}, "agreement": "The slab's 5 methods with dispersion span 0.44 eV, or 24% of r²SCAN+rVV10's value."}, {"quantity": "energy of the highest saddle, from the reactants apart", "eV": {"r²SCAN+rVV10": 1.03, "HSE06-D3(BJ)": 1.19, "optB88-vdW": 0.72, "rev-vdW-DF2": 1.01, "ωB97M-V": 1.23}, "agreement": "The slab's 5 methods with dispersion agree on the sign, and span 0.51 eV, or 50% of r²SCAN+rVV10's value."}, {"quantity": "reaction energy with all the products on the surface, from the reactants apart", "eV": {"r²SCAN+rVV10": 0.35, "HSE06-D3(BJ)": 0.58, "optB88-vdW": 0.1, "rev-vdW-DF2": 0.4, "ωB97M-V": 0.61}, "agreement": "The slab's 5 methods with dispersion agree on the sign, and span 0.51 eV, or 146% of r²SCAN+rVV10's value."}, {"quantity": "reaction energy with the by-product in the gas, from the reactants apart", "eV": {"r²SCAN+rVV10": 2.24, "HSE06-D3(BJ)": 2.22, "optB88-vdW": 1.9, "rev-vdW-DF2": 2.16, "ωB97M-V": 2.25}, "agreement": "The slab's 5 methods with dispersion agree on the sign, and span 0.35 eV, or 16% of r²SCAN+rVV10's value."}, {"quantity": "the same, with the product in its settled form", "eV": {"r²SCAN+rVV10": 1.99, "HSE06-D3(BJ)": 2.04, "optB88-vdW": 1.75, "rev-vdW-DF2": 2.02, "ωB97M-V": 2.0}, "agreement": "The slab's 5 methods with dispersion agree on the sign, and span 0.29 eV, or 15% of r²SCAN+rVV10's value."}, {"quantity": "desorption energy of the by-product, which includes the surface's relaxation afterwards, with no barrier searched for", "eV": {"r²SCAN+rVV10": 1.89, "HSE06-D3(BJ)": 1.64, "optB88-vdW": 1.8, "rev-vdW-DF2": 1.76, "ωB97M-V": 1.64}, "agreement": "The slab's 5 methods with dispersion agree on the sign, and span 0.25 eV, or 13% of r²SCAN+rVV10's value."}], "states": [{"state": "the path's start", "is": "a minimum", "energy_eV": -0.76, "lengths_Å": {"H109–C114": 2.51, "Ru113–O105": 3.54, "O105–H109": 0.98, "Ru113–C114": 2.2, "Ru113–C115": 2.18, "Ru113–C116": 2.17, "Ru113–C117": 2.18, "Ru113–C118": 2.2}, "bonded_neighbours_Å": {"O105": "H109 0.98, Si81 1.63", "H109": "O105 0.98", "Ru113": "10 C at 2.17 to 2.20", "C114": "H119 1.08, C115 1.43, C118 1.43, Ru113 2.20", "C115": "H120 1.08, C114 1.43, C116 1.43, Ru113 2.18", "C116": "H121 1.08, C115 1.43, C117 1.43, Ru113 2.17", "C117": "H122 1.08, C118 1.43, C116 1.43, Ru113 2.18", "C118": "H123 1.08, C117 1.43, C114 1.43, Ru113 2.20"}, "bader_charges_e": {"O105": -1.48, "H109": 0.6, "Ru113": 0.64, "C114": -0.12, "C115": -0.11, "C116": -0.11, "C117": -0.1, "C118": -0.11, "sum over the atoms from the gas": 0.07}, "gap_eV": {"r²SCAN+rVV10": 4.05, "HSE06-D3(BJ)": 4.99}, "dipole_e_Å": 0.37}, {"state": "the saddle", "is": "a saddle", "energy_eV": 1.03, "lengths_Å": {"H109–C114": 1.13, "Ru113–O105": 2.98, "O105–H109": 1.9, "Ru113–C114": 2.43, "Ru113–C115": 2.21, "Ru113–C116": 2.18, "Ru113–C117": 2.21, "Ru113–C118": 2.25}, "angles_deg": {"O105–H109–C114": 160, "Ru113–C114–H109": 77, "H109–O105–Ru113": 55, "C114–Ru113–O105": 66, "C115–Ru113–O105": 91, "C116–Ru113–O105": 126, "C117–Ru113–O105": 120, "C118–Ru113–O105": 84}, "imaginary_wavenumber_per_cm": 182, "bonded_neighbours_Å": {"O105": "Si81 1.58", "H109": "C114 1.13", "Ru113": "10 C at 2.12 to 2.43", "C114": "H119 1.10, H109 1.13, C118 1.49, C115 1.50, Ru113 2.43", "C115": "H120 1.08, C116 1.40, C114 1.50, Ru113 2.21", "C116": "H121 1.08, C115 1.40, C117 1.44, Ru113 2.18", "C117": "H122 1.08, C118 1.40, C116 1.44, Ru113 2.21", "C118": "H123 1.08, C117 1.40, C114 1.49, Ru113 2.25"}, "bader_charges_e": {"O105": -1.57, "H109": 0.17, "Ru113": 0.79, "C114": -0.09, "C115": -0.12, "C116": -0.09, "C117": -0.08, "C118": -0.1}, "gap_eV": {"r²SCAN+rVV10": 2.36, "HSE06-D3(BJ)": 3.51}, "dipole_e_Å": 1.02}, {"state": "the path's end", "is": "a minimum", "energy_eV": 0.35, "lengths_Å": {"H109–C114": 1.08, "Ru113–O105": 2.16, "O105–H109": 2.28, "Ru113–C114": 2.75, "Ru113–C115": 2.23, "Ru113–C116": 2.14, "Ru113–C117": 2.17, "Ru113–C118": 2.27}, "bonded_neighbours_Å": {"O105": "Si81 1.59, Ru113 2.16", "H109": "C114 1.08", "Ru113": "9 C at 2.14 to 2.27, O105 2.16", "C114": "H109 1.08, H119 1.10, C115 1.51, C118 1.51", "C115": "H120 1.08, C116 1.41, C114 1.51, Ru113 2.23", "C116": "H121 1.08, C115 1.41, C117 1.44, Ru113 2.14", "C117": "H122 1.08, C118 1.41, C116 1.44, Ru113 2.17", "C118": "H123 1.08, C117 1.41, C114 1.51, Ru113 2.27"}, "bader_charges_e": {"O105": -1.5, "H109": 0.04, "Ru113": 0.91, "C114": 0.08, "C115": -0.1, "C116": -0.11, "C117": -0.1, "C118": -0.1}, "gap_eV": {"r²SCAN+rVV10": 2.99, "HSE06-D3(BJ)": 4.15}, "dipole_e_Å": 0.73}, {"state": "the surface after the step", "is": "a minimum", "lengths_Å": {"Ru113–O105": 1.96}, "bonded_neighbours_Å": {"O105": "Si81 1.62, Ru113 1.96", "Ru113": "O105 1.96, C124 2.08, C125 2.08, C128 2.11, C126 2.13, C127 2.16"}, "bader_charges_e": {"O105": -1.47, "Ru113": 0.73}, "gap_eV": {"r²SCAN+rVV10": 2.48, "HSE06-D3(BJ)": 3.78}, "band_edges_from_the_vacuum_eV": {"r²SCAN+rVV10": {"highest_filled": -5.18, "lowest_empty": -2.7}, "HSE06-D3(BJ)": {"highest_filled": -5.94, "lowest_empty": -2.17}}, "dipole_e_Å": 0.39}, {"state": "the leaving gas", "is": "a molecule of C₅H₆", "lengths_Å": {"H109–C114": 1.1}, "bonded_neighbours_Å": {"H109": "C114 1.10", "C114": "H109 1.10, H119 1.10, C115 1.50, C118 1.50", "C115": "H120 1.08, C116 1.35, C114 1.50", "C116": "H121 1.08, C115 1.35, C117 1.46", "C117": "H122 1.08, C118 1.35, C116 1.46", "C118": "H123 1.08, C117 1.35, C114 1.50"}, "bader_charges_e": {"H109": 0.03, "C114": 0.02, "C115": -0.05, "C116": -0.04, "C117": -0.04, "C118": -0.05}, "homo_lumo_gap_eV": {"r²SCAN+rVV10": 4.15, "HSE06-D3(BJ)": 5.0}}, {"state": "the settled product", "bonded_neighbours_Å": {"O105": "H101 0.96, Si81 1.67, Ru113 2.34", "Ru113": "O97 2.01, O105 2.34, C127 2.07, C128 2.09, C124 2.10, C126 2.11, C125 2.16"}, "bader_charges_e": {"O105": -1.41, "Ru113": 0.85}, "gap_eV": {"r²SCAN+rVV10": 2.23, "HSE06-D3(BJ)": 3.6}, "dipole_e_Å": 0.49}], "vibrations_at_its_top": {"method": "r²SCAN+rVV10, harmonic, with imaginary wavenumbers written as negative", "moving_atoms": "C10H11ORu", "zero_point_energy_less_the_reactants_eV": -0.0, "wavenumbers_per_cm": [3250, 3240, 3237, 3229, 3225, 3218, 3217, 3208, 3206, 2937, 2624, 1478, 1457, 1434, 1430, 1409, 1384, 1377, 1369, 1294, 1285, 1280, 1130, 1109, 1103, 1079, 1076, 1073, 1058, 1030, 1004, 968, 951, 949, 944, 930, 923, 902, 886, 872, 844, 839, 838, 830, 825, 809, 802, 757, 601, 596, 567, 441, 425, 388, 349, 339, 320, 304, 282, 215, 153, 103, 75, 54, 52, 37, 30, 26, -204]}, "positions_Å": {"the saddle": "Si81 4.94 12.19 12.80; O105 4.58 11.43 14.13; H109 6.11 10.90 15.13; Ru113 5.84 13.03 16.30; C114 7.04 10.99 15.76; C115 6.70 11.21 17.20; C116 7.38 12.34 17.68; C117 8.03 12.99 16.57; C118 7.76 12.25 15.42; H119 7.60 10.06 15.52; H120 6.13 10.52 17.80; H121 7.40 12.68 18.70; H122 8.60 13.90 16.62; H123 8.10 12.51 14.42; C124 4.52 14.48 15.26; C125 5.45 15.17 16.08; C126 5.25 14.73 17.44; C127 4.15 13.80 17.45; C128 3.73 13.63 16.11; H129 4.42 14.59 14.20; H130 6.18 15.88 15.74; H131 5.80 15.07 18.30; H132 3.75 13.30 18.32; H133 2.98 12.93 15.77", "the surface after the step": "Si81 5.03 12.23 12.79; O105 4.76 11.53 14.22; Ru113 4.74 12.73 15.77; C124 4.56 14.77 15.45; C125 5.86 14.47 15.98; C126 5.68 13.90 17.28; C127 4.29 13.85 17.56; C128 3.59 14.37 16.42; H129 4.35 15.21 14.48; H130 6.80 14.63 15.47; H131 6.47 13.53 17.92; H132 3.83 13.42 18.44; H133 2.52 14.44 16.31"}}], "rates": {"about": "Rates are by transition-state theory, from each named method's energies on r²SCAN+rVV10's structures, with a value for each temperature. The spread is the range of the methods' logarithms. rev-vdW-DF2 and optB88-vdW are close kin, so their agreement shows little. Gases are ideal, with their translation, rigid rotation, symmetry number and spin. Calculated vibrations are r²SCAN+rVV10's harmonic ones, of the whole molecule and of the surface's light atoms that it engages. A small imaginary one counts as real, and any under 50 cm⁻¹ is raised to that. Every site is taken to cover 0.2 nm², to match the calculated one, to ignore its neighbours and to trap each molecule that strikes it while it's empty. Desorption follows from that by detailed balance. “At once” marks a constant over kT/h, about 10¹³ s⁻¹, where this theory fails and no spread is given. A reaction's rate is how fast an unreacted site is converted for good, if that were its only reaction. A product can fall back until its by-product leaves, or until a further step uses it up, which is assumed to take a second. Only the time that a site spends unreacted is counted, so a rate can exceed that step's. The rate includes the wait for a molecule, so it can't exceed the collisions, and methods that all reach that limit may still differ on the barrier. Tunnelling, other conformers and a weakly bound molecule's free gliding are left out, so the spread isn't the whole error. These are single steps on an ideal face, and not rates of growth.", "celsius": [150, 250, 350, 450], "gas_pressure_Pa": 10, "log10_collisions_with_a_site_per_second": [4.2, 4.2, 4.1, 4.1], "the_whole_molecule": {"vibrations": "calculated", "entropy_of_adsorption_J_per_mol_K_at_250_C_and_1_bar": -164, "desorption": {"log10_prefactor_per_second_at_250_C": 16.5, "arrhenius_activation_energy_eV_at_250_C": {"r²SCAN+rVV10": 0.71, "rev-vdW-DF2": 0.57, "optB88-vdW": 0.8, "HSE06-D3(BJ)": 0.76, "ωB97M-V": 0.74}, "log10_rate_constant_per_second": {"r²SCAN+rVV10": [8.1, 9.7, 10.8, 11.5], "rev-vdW-DF2": [9.7, 11.1, 11.9, 12.5], "optB88-vdW": [6.9, 8.8, 10.0, 10.9], "HSE06-D3(BJ)": [7.4, 9.2, 10.3, 11.2], "ωB97M-V": [7.7, 9.4, 10.5, 11.3], "spread": [2.8, 2.3, 1.9, 1.6]}}, "log10_share_of_sites_taken_if_it_did_not_react": {"r²SCAN+rVV10": [-3.8, -5.5, -6.6, -7.4], "rev-vdW-DF2": [-5.5, -6.9, -7.8, -8.4], "optB88-vdW": [-2.7, -4.6, -5.9, -6.8], "HSE06-D3(BJ)": [-3.2, -5.0, -6.2, -7.0], "ωB97M-V": [-3.5, -5.2, -6.4, -7.2], "spread": [2.8, 2.3, 1.9, 1.6]}}, "reactions": [{"equation": "O–H* + RuCp₂ → O–Ru(C₅H₅)* + CpH", "vibrations": "calculated", "over_its_transition_state_from_the_bound_molecule": {"log10_prefactor_per_second_at_250_C": 12.5, "arrhenius_activation_energy_eV_at_250_C": {"r²SCAN+rVV10": 1.82, "rev-vdW-DF2": 1.66, "optB88-vdW": 1.6, "HSE06-D3(BJ)": 2.03, "ωB97M-V": 2.05}, "log10_rate_constant_per_second": {"r²SCAN+rVV10": [-9.1, -5.0, -2.2, -0.2], "rev-vdW-DF2": [-7.2, -3.5, -0.9, 0.9], "optB88-vdW": [-6.6, -3.0, -0.5, 1.3], "HSE06-D3(BJ)": [-11.6, -7.0, -3.9, -1.6], "ωB97M-V": [-11.9, -7.3, -4.1, -1.8], "spread": [5.3, 4.3, 3.6, 3.1]}}, "log10_reverse_rate_constant_per_second": {"r²SCAN+rVV10": [5.8, 7.3, 8.3, 9.0], "rev-vdW-DF2": [6.6, 7.9, 8.8, 9.5], "optB88-vdW": [6.5, 7.8, 8.7, 9.4], "HSE06-D3(BJ)": [6.7, 8.0, 8.9, 9.5], "ωB97M-V": [6.4, 7.8, 8.7, 9.3], "spread": [0.9, 0.7, 0.6, 0.5]}, "log10_chance_that_a_colliding_molecule_reacts_before_it_leaves": {"r²SCAN+rVV10": [-22.2, -17.8, -14.8, -12.6], "rev-vdW-DF2": [-22.6, -18.1, -15.0, -12.8], "optB88-vdW": [-19.4, -15.6, -12.9, -11.0], "HSE06-D3(BJ)": [-22.9, -18.3, -15.2, -13.2], "ωB97M-V": [-22.4, -17.9, -15.1, -13.2], "spread": [3.5, 2.7, 2.3, 2.2]}, "log10_rate_per_site_per_second": {"r²SCAN+rVV10": [-18.0, -13.6, -10.6, -8.5], "rev-vdW-DF2": [-18.4, -13.9, -10.9, -8.7], "optB88-vdW": [-15.2, -11.4, -8.7, -6.8], "HSE06-D3(BJ)": [-18.7, -14.1, -11.1, -9.1], "ωB97M-V": [-18.2, -13.8, -10.9, -9.1], "spread": [3.5, 2.7, 2.4, 2.3]}}]}, "run_times": ["placing of the adsorbate's starts, by geometry alone: 7 s on 4 vCPUs (Intel Xeon).", "relaxations with a learned potential, and not DFT, 2 runs (133 atoms): 1 to 55 s each on one shared H100.", "anneals by molecular dynamics, and relaxations with a learned potential, and not DFT, 3 runs (122 to 133 atoms): 25 to 53 s each on one shared H100.", "search for poses with the learned potential PET-MAD-S 1.6.0 and D3 (133 atoms): 1,610 s on 16 vCPUs (AMD EPYC).", "r²SCAN+rVV10 relaxation, with the learned potential PET-MAD choosing the steps, 16 runs (112 to 133 atoms): 41 to 573 s each on 16 vCPUs (AMD EPYC, Intel Xeon).", "r²SCAN+rVV10 single point, with a search for lower electronic states, 16 runs (112 to 133 atoms): 53 to 1,045 s each on 16 vCPUs (AMD EPYC, Intel Xeon).", "r²SCAN+rVV10 relaxation of a molecule in the DFT code, with the learned potential PET-MAD choosing the steps, 3 runs (11 to 21 atoms): 19 to 32 s each on 8 vCPUs (AMD EPYC, Intel Xeon).", "r²SCAN+rVV10 single point of a molecule in the DFT code, with a search for lower electronic states, 3 runs (11 to 21 atoms): 31 to 63 s each on 8 vCPUs (AMD EPYC, Intel Xeon).", "search for the step's paths with the learned potential PET-MAD and D3(BJ) (133 atoms): 4,923 s on 16 vCPUs (AMD EPYC).", "first guesses at the step's saddles with the learned potential PET-MAD and D3(BJ) (133 atoms): 499 s on 16 vCPUs (AMD EPYC).", "searches for saddles and their ends with a learned potential, and not DFT, 3 runs (133 atoms): 37 to 448 s each on one shared H100.", "turning groups about their bonds, with no energies: 4 s on 4 vCPUs (AMD EPYC).", "checks of the proposed structures with the learned potential PET-MAD and D3(BJ) (133 atoms): 309 s on 8 vCPUs (Intel Xeon).", "r²SCAN+rVV10 search for saddles and their ends in the DFT code, with the learned potential PET-MAD choosing the steps, 2 runs (133 atoms): 782 to 2,554 s each on 32 vCPUs (Intel Xeon).", "rev-vdW-DF2 single point of a molecule in the DFT code, with a search for lower electronic states, 3 runs (11 to 21 atoms): 24 to 38 s each on 8 vCPUs (AMD EPYC, Intel Xeon).", "optB88-vdW single point of a molecule in the DFT code, with a search for lower electronic states, 3 runs (11 to 21 atoms): 24 to 28 s each on 8 vCPUs (AMD EPYC, Intel Xeon).", "HSE06-D3(BJ) single point of a molecule in the DFT code, with a search for lower electronic states (21 atoms): 12 s on one H200.", "ωB97M-V single point of a molecule in the DFT code, with a search for lower electronic states (21 atoms): 16 s on one H200.", "HSE06-D3(BJ) single point of a molecule in the DFT code, with a search for lower electronic states, 2 runs (11 atoms): 30 to 43 s each on 8 vCPUs (AMD EPYC, Intel Xeon).", "ωB97M-V single point of a molecule in the DFT code, with a search for lower electronic states, 2 runs (11 atoms): 58 to 129 s each on 8 vCPUs (AMD EPYC, Intel Xeon).", "rev-vdW-DF2 single point, with a search for lower electronic states, 4 runs (112 to 133 atoms): 73 to 120 s each on 16 vCPUs (AMD EPYC, Intel Xeon).", "optB88-vdW single point, with a search for lower electronic states, 4 runs (112 to 133 atoms): 38 to 122 s each on 16 vCPUs (AMD EPYC, Intel Xeon).", "HSE06-D3(BJ) single point, with a search for lower electronic states, 4 runs (112 to 133 atoms): 205 to 1,182 s each on 16 vCPUs (AMD EPYC, Intel Xeon).", "ωB97M-V single point, with a search for lower electronic states, 2 runs (112 to 133 atoms): 450 to 977 s each on 16 vCPUs (AMD EPYC, Intel Xeon).", "rev-vdW-DF2 single points on 4 structures in the DFT code, with a search for lower electronic states, 2 runs (133 atoms): 268 to 349 s each on 16 vCPUs (AMD EPYC, Intel Xeon).", "optB88-vdW single points on 4 structures in the DFT code, with a search for lower electronic states, 2 runs (133 atoms): 606 to 822 s each on 16 vCPUs (Intel Xeon).", "HSE06-D3(BJ) single points on 4 structures in the DFT code, with a search for lower electronic states, 2 runs (133 atoms): 1,004 to 1,782 s each on 16 vCPUs (AMD EPYC, Intel Xeon).", "a run of the DFT code that needed more memory, 4 runs (122 atoms): 375 to 1,041 s each on 16 vCPUs (AMD EPYC, Intel Xeon).", "ωB97M-V single points on 4 structures in the DFT code, with a search for lower electronic states, 2 runs (133 atoms): 6,985 to 9,836 s each on 32 vCPUs (Intel Xeon).", "ωB97M-V single point, with a search for lower electronic states, 2 runs (122 atoms): 1,031 to 1,537 s each on 32 vCPUs (AMD EPYC, Intel Xeon).", "r²SCAN+rVV10 force constants by finite differences in the DFT code, 9 runs (112 to 133 atoms): 183 to 2,432 s each on 16 vCPUs (AMD EPYC, Intel Xeon).", "r²SCAN+rVV10 force constants by finite differences in the DFT code, 2 runs (11 to 21 atoms): 572 to 819 s each on 8 vCPUs (AMD EPYC, Intel Xeon)."]}